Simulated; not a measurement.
{"formula": "DyGa3", "space_group": "Pm-3m", "property": "relaxed structure and formation energy", "method": {"name": "r²SCAN", "program": "our DFT code", "known_error": "On compounds of trivalent lanthanides with 4f in the core in our tests, it missed measured volumes by 1.5% and five formation enthalpies by 0.1 eV per atom on average. Its competing phases and elements may have used any of our builds. Put on one zero, their energies agreed within 0.13 meV per atom in nine of ten, but about one magnetic run in fifty ended in another state."}, "notes": ["A learned potential took the relaxation's first steps, and DFT finished it. No distortion of lower symmetry was looked for, except any that an order of spins or orbitals brings, so the crystal may be unstable against one.", "The hull is built from a list of measured and predicted phases of these elements, in the same method. Most of those were relaxed by a learned potential and then loosely by DFT, which in a few left the potential's cell as it was.", "The states at the Fermi level are averaged over about 0.1 eV.", "A real form can lie above another if it is made at high pressure or temperature. DFT can also misrank two forms, as r²SCAN puts rutile above anatase, and hcp Co above bcc.", "Dy is calculated as trivalent, with its 4f electrons held in the core, so their moment and levels are left out. Its PAW file is pslibrary's, regenerated with an added f projector that was set by agreement with VASP.", "Holding 4f in the core leaves false steps in formation energy from one lanthanide to the next. The energy above the hull mostly cancels these steps. A frozen 4f shell overstates the lanthanides' contraction."], "caution": "Some of these results are doubtful; see the notes after them.", "values": {"formation_energy_eV_per_atom": -0.556, "energy_above_hull_meV_per_atom": 33, "band_gap_eV": 0.0, "states_at_fermi_level_per_eV_per_atom": 0.42, "unenhanced_sommerfeld_coefficient_mJ_per_K2_per_mol_of_atoms": 0.99, "density_g_per_cm3": 8.15, "volume_Å3_per_atom": 18.93, "magnetic_order_without_4f_moments": "none", "dimensions_of_bonding": 3, "is_polar": false, "nearest_neighbours_Å": {"Dy–Ga": 2.99}, "neighbours": {"Dy": "12 Ga at 2.99 Å [cuboctahedron]", "Ga": "4 Dy at 2.99 Å and 8 Ga at 2.99 Å [cuboctahedron]"}, "lowest_mixture_of_other_formulas": [{"formula": "DyGa2", "space_group": "P6/mmm", "share_of_atoms": 0.562, "formation_energy_eV_per_atom": -0.769, "structure_is_from": "the Materials Project"}, {"formula": "DyGa6", "space_group": "P4/nbm", "share_of_atoms": 0.438, "formation_energy_eV_per_atom": -0.347, "structure_is_from": "the Materials Project"}], "energy_above_that_mixture_meV_per_atom": 28}, "measured": ["Measured: volume 19.48 Å³/atom (diffraction)."], "structure": {"cell": {"a": 4.23}, "sites": [["Dy", "1a", 0, 0, 0], ["Ga", "3c", 0, 0.5, 0.5]], "relaxed_in": "r²SCAN", "before_relaxation": {"source": "a calculated one from the Materials Project", "space_group": "Pm-3m", "cell": {"a": 4.24}, "sites": [["Dy", "1a", 0, 0, 0], ["Ga", "3c", 0, 0.5, 0.5]]}}, "notes_on_the_results": {"notes": ["The formation energy is relative to hcp Dy (taken without spin, though weak 5d moments would lower that metal by about 20 meV per atom in r²SCAN with 4f frozen) and α-Ga.", "The crystal lies 33 meV per atom above another structure of this formula, one from the Materials Project in space group P6_3/mmc. That structure has a formation energy of −0.590 eV per atom and 18.9 Å³ per atom, and is listed with 8 atoms in its primitive cell. On its own mesh of k-points, that structure's gap is zero in r²SCAN.", "The relaxed crystal is itself among the listed phases, one from the Materials Project, and the Materials Project or the COD lists a sample in its space group.", "No moments survive from a start with parallel spins."]}, "run_times": {"relaxation_and_ground_state": ["The learned potential PET-OMat, first guess at the structure, which DFT may not use (4 atoms): 7 s on 4 vCPUs (AMD EPYC).", "Our DFT code, r²SCAN single point, 3 runs (4 atoms): from 3 s (108 k-points, spin-polarised) to 6 s (500 k-points, spin-polarised, light settings) on 4 vCPUs (Intel Xeon), summing to 14 s.", "Our DFT code, r²SCAN relaxation, 2 runs (4 atoms): 8 s (500 k-points, 5 steps) and 8 s (2,916 k-points, 4 steps) on 4 vCPUs.", "Our DFT code, r²SCAN single point with band energies (4 atoms, 9×9×9 k-mesh, bands at 118 k-points): 4 s on 4 vCPUs (Intel Xeon 6975P-C).", "Together these used 2.7 vCPU-minutes."]}}